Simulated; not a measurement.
{"formula": "NaPb2CeS4", "space_group": "P2/m", "property": "a calculation that gave no result", "of": {"calculation": "a calculation of field gradients", "settings": {"element": "Na", "spin_orbit": false}}, "method": {"name": "a calculation of field gradients, for the crystal as relaxed in r²SCAN+rVV10", "program": "dft"}, "notes": ["The remaining notes are on the crystal's structure and ground state.", "r²SCAN leaves the 4f electron of trivalent Ce at the Fermi level, which can make an insulator a metal. A partly filled 4f shell has several states in r²SCAN, and a calculation can end in one that is up to 0.1 eV per atom above the lowest.", "The ground state's band edges weren't searched for again with spin–orbit coupling, so its gap with that may be too wide. The ground state's two gaps alone don't show whether spin–orbit coupling has inverted the bands.", "With spin–orbit coupling a gap in r²SCAN+rVV10 is usually too narrow, unless the bands are inverted, so it needn't be nearer the real one than the gap without.", "r²SCAN+rVV10 can choose the wrong magnetic order, or give one to a crystal that really has none."], "caution": "The crystal's structure or ground state is in some doubt; see the notes after the results.", "structure": {"cell": {"a": 7.063, "b": 4.166, "c": 7.253, "beta": 108.73}, "sites": [["Na", "1a", 0, 0, 0], ["Pb", "1f", 0, 0.5, 0.5], ["Pb", "1g", 0.5, 0, 0.5], ["Ce", "1e", 0.5, 0.5, 0], ["S", "2m", 0.2571, 0, 0.764], ["S", "2n", 0.2545, 0.5, 0.2406]], "relaxed_in": "r²SCAN+rVV10", "starting_structure": "a calculated one from the Alexandria database"}, "ground_state": {"method": "r²SCAN+rVV10", "program": "dft", "energy_above_hull_meV_per_atom": 29, "magnetic_order": "antiferromagnetic", "kind_of_order_is_decided_in_this_method": false}, "notes_on_the_results": {"notes": ["The electrons settled in another state when they were calculated again.", "The remaining notes are on the crystal's structure and ground state.", "The magnetic order is undecided, since the states that were compared may fill their orbitals differently.", "Beside the open 4f shell of trivalent Ce, the gap in r²SCAN+rVV10 usually opens at the 4f levels, and one of this size was typically a third of HSE06's in our tests."]}, "run_times": {"this_calculation": ["r²SCAN+rVV10 single point with electric field gradients, 3 runs (32 atoms, 48 k-points, spin-polarised): 5.8 to 16 min each on 16 vCPUs (Intel Xeon), summing to 31 min."]}}